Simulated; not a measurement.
{"formula": "Y3In", "space_group": "Immm", "property": "plasma frequency and Fermi velocity", "method": {"name": "r²SCAN", "program": "The DFT code and BoltzTraP2 26.3.1", "known_error": "In our tests on 28 metals, its plasma frequencies missed the measured ones by 13% in the median and were mostly too high, most of all in the magnets Fe and FeSn, at 1.7 and 2.6 times the measured."}, "notes": ["BoltzTraP2 interpolated the bands from 308 irreducible k-points. The sums over the Fermi surface are at 300 K, without spin–orbit coupling. The plasma frequency is Drude's, unscreened. All electrons are taken to have one mean free path λ, which isn't calculated. Correlations that make electrons heavier are left out."], "caution": "The crystal's structure or ground state is in some doubt; see the notes after the results.", "structure": {"cell": {"a": 3.916, "b": 5.318, "c": 11.483}, "sites": [["Y", "2a", 0, 0, 0], ["Y", "4j", 0.5, 0, 0.2796], ["In", "2c", 0.5, 0.5, 0]], "relaxed_in": "r²SCAN", "starting_structure": "a calculated one from the Alexandria database"}, "values": {"plasma_frequency_eV": 3.13, "rms_fermi_velocity_1e5_m_per_s": 3.6, "resistivity_times_mean_free_path_1e-16_ohm_m2": 19.2, "lowest_plasma_frequency_eV": 2.95, "highest_plasma_frequency_eV": 3.47, "resistivity_times_mean_free_path_along_best_axis_1e-16_ohm_m2": 16.9, "resistivity_times_mean_free_path_along_worst_axis_1e-16_ohm_m2": 20.6}, "ground_state": {"method": "r²SCAN", "program": "dft", "energy_above_hull_meV_per_atom": 45, "magnetic_order": "none"}, "notes_on_the_results": {"notes": ["The plasma frequency is 3.47 eV along a, 2.96 along c and 2.95 along b, with a root mean square of 3.13. On their own k-mesh, these sums have 0.87 states per eV and atom at the Fermi level.", "The resistivity times λ is 16.9 × 10⁻¹⁶ Ω m² along a, 20.5 along c and 20.6 along b, with a harmonic mean of 19.2.", "The remaining notes are on the crystal's structure and ground state.", "Another structure of this formula, one from the Materials Project in space group P6_3/mmc, lies 25 meV per atom below the crystal."]}, "run_times": {"this_property": ["r²SCAN single point with band energies, 3 runs (4 atoms, 432 k-points): from 18 s (bands at 110 k-points) to 26 s (bands at 320 k-points) on 4 vCPUs (Intel Xeon), summing to 70 s.", "BoltzTraP2, band interpolation and Boltzmann transport, 2 runs (4 atoms): 3 s (4 bands, 110 irreducible k-points) and 3 s (5 bands, 308 irreducible k-points) on 4 vCPUs (AMD EPYC).", "Together these used 5.1 vCPU-minutes."]}}